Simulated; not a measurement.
{"property": "capture of carriers at a defect's level", "host": "monoclinic HfO₂", "formula": "HfO2", "space_group": "P2_1/c", "defect": "Lu on a site of Hf next to Sr on a site of Hf", "symbol": "Lu_Hf–Sr_Hf", "level": "(+2/+1)", "series": ["Capture at the levels of Lu_Hf–Sr_Hf in monoclinic HfO₂", "Capture at the (+2/+1) level of Lu_Hf in monoclinic HfO₂, alone and with a neighbouring defect", "Capture at the (+2/+1) level of Sr_Hf in monoclinic HfO₂, alone and with a neighbouring defect"], "method": "Every value is calculated by DFT, and not measured, in our plane-wave PAW DFT code. Each is under its method's name: the screened hybrid HSE06; DD-r²SCAN, which is r²SCAN with a share of 1/ε∞ = 0.22 of unscreened exact exchange; the middle-range hybrid HISS; or plain r²SCAN, whose gap is too narrow. The cell has 144 sites, on r²SCAN's lattice, with one mean-value k-point and smooth cutoffs centred on 510 eV (HSE06 and HISS) and 540 eV (DD-r²SCAN and r²SCAN). Each charge's start came from a search of many sites, shapes and spins in r²SCAN and HSE06, on an earlier build. HSE06 relaxed those starts. To find two states that a downhill path joins, one charge's structure is then given the other charge and relaxed. Each method relaxed both states at those spins, and followed each along the line through the minima, with closed shells kept unpolarised. Lower electronic states were searched for at both minima's structures, and not at the other points. The points take a looser SCF tolerance than the default, which moved a test's energy by under 0.2 meV. Where the carrier leaves its orbital on the defect, the difference of the two curves is extended as a straight line. Levels have Kumagai and Oba's correction (Phys. Rev. B 89, 195205), and count from that method's own band edges. The ions beyond the cell are added, as a second vibration that a point charge displaces, to the relaxation energies, Huang–Rhys factors, light, barriers and cross-sections. Cross-sections follow Alkauskas, Yan and Van de Walle (Phys. Rev. B 90, 075202), on each method's anharmonic curves. All take HSE06's electron–phonon coupling with the bands within 26 meV of the edge, uncorrected for the cell's charge, and a point charge's Sommerfeld factor at HSE06's harmonic mean mass. That analysis is by our own code. There is no spin–orbit coupling, dispersion term, vibrational entropy or narrowing of the gap by vibrations.", "lab_check": {"result": "This kind missed most of the marks that were set before it was compared with measurements. Only its levels passed. The figures are HSE06's, mostly for Si, Ge and GaN, and no gate oxide or silicon nitride was checked.", "levels": "Passed in HSE06 and DD-r²SCAN, and missed in the other two. 55 of 57 were found, and missed by 0.13 eV on average (10% of the gap), and by up to 0.67. DD-r²SCAN's missed by 0.13, HISS's by 0.18 and r²SCAN's by 0.28. Differences within a host missed by 0.14 eV, which is 90% of their mean size, though those over 0.2 eV had the right sign in 93% of pairs. The only three in oxides (Ga₂O₃ and ZnO) were all about 0.4 eV too shallow (34 to 71% of their depth). HSE06's gaps of GaN and AlN are 8% too narrow, and the other hybrids' 5 to 16% too wide. Oxides' gaps may be further off.", "relaxation_energies": "Missed. 20 were too large by 0.17 eV on average (53% of the measured mean), as an offset and not a factor, and the other hybrids' were larger still. In GaN about 0.07 eV of that comes from how the measured ones are defined. Changes within a host were good to 28%, and those over 0.1 eV had the right sign in 96% of pairs. Ten phonon energies were 37% too low, largely as they leave out the ions beyond the cell.", "light": "Missed. All 16 energies were too low, by 0.45 eV on average (17%; DD-r²SCAN's missed by 12% and HISS's by 11%) and by up to 1.3 in ZnO, though changes over 0.2 eV within a host all had the right sign. Ten widths in GaN were within 11% on average, but their order was unreliable.", "cross_sections": "Missed badly. 30 of 44 got a value. The 16 that release under three times their relaxation energy were off by a median factor of 10, and by up to 10⁵. The other 14 were off by a median factor of about 6,000, and by up to 10¹⁰ or more, nearly all too low, as were all 7 at attractive centres.", "barriers": "Missed. The cross-sections' own had a value for only 11, which missed by 0.02 eV on average, or as much as their size. Of the 16 classical barriers on the curves, 8 were under 0.1 eV, and the rest were 0.12 to 2.3 eV. So a high barrier or a small cross-section here doesn't show that the real capture is slow."}, "known_error": "A random sample, of 69 levels of 25 defects, was repeated in HSE06 in a cell about twice as large, at one k-point. In gaps over 2 eV the levels moved by 0.3% of the gap on average, the relaxation energies by 1.5% of their mean and the barriers by 5% of theirs. In narrower gaps those were 1.3%, 7% and 27%, the last mostly in a few cases. Cross-sections typically moved under twofold, but at worst by over 10⁵ (in Ge). By the later, fuller set of those repeats, about one in nine distances between the minima, and one in seven Huang–Rhys factors, moved by 10% or more. Searching 26 crossings in all coordinates changed their barriers by about 20% of their mean, and lowered 5 by over 0.1 eV. In a small cell, VASP's HSE06 repeated 172 sums of the two relaxation energies to 0.3% of their mean in the wider gaps, and to 0.5% in the narrower. In one more it ended in another electronic state, and was 55% higher. A barrier that rests on an extended curve is rough. Searching 61 defects again, with three times the random moves, found a lower state at 7 of their 183 stable charges (4%).", "definitions": "Q is the mass-weighted distance along the straight line from the higher charge's minimum (x = 0) to the lower's (x = 1). A charge's relaxation energy is its energy at the other's structure above its own minimum. Its phonon energy is from the cell's curvature along Q about that minimum, and its Huang–Rhys factor counts the phonons in its relaxation. A barrier on the curves is the least classical energy at which the two states meet, with the carrier at its band's edge. Tunnelling or a crossing off the line can make a real activation energy far lower, and a repulsive centre's field adds to it. Marcus's is (released − λ)²/4λ, for the mean relaxation energy λ, where the two are within twofold. A capture is inverted if it releases more than the final charge's relaxation energy. Light's energies are vertical ones, between the level and that band's edge. They're given where they lie in the gap and both charges keep the carrier on the defect, and don't show that it glows. A width is at half height, for a Gaussian. It takes one vibration along the line for all those in the cell, and so is narrower than they would give wherever soft and stiff ones both take part. A cross-section is for direct capture by many phonons alone, into one final structure, and is the coefficient over √(3kT/m), with the density-of-states mass. It leaves out capture through excited or hydrogen-like states, other vibrations, Auger capture and light, so a real one can be far larger. The carrier is taken to be in its band, though many oxides trap holes by themselves. A host's atom between the sites, with an empty site beside it, has sometimes just swung aside by about 1 Å, with its bonds whole. A small v is a vacancy.", "notes_with_values_in_HSE06_unless_they_name_another_method": ["In this host HSE06 traps a hole with no defect, about 0.11 eV from its band's edge. So a defect binds one only by as much as its level is deeper than that.", "Some of these results are doubtful; see the notes after them."], "band_gap_eV": {"HSE06": 5.72, "DD-r²SCAN": 6.58, "HISS": 6.58, "r²SCAN": 4.59}, "level_above_valence_band_eV": {"HSE06": 0.4, "DD-r²SCAN": 0.75, "HISS": 0.78, "r²SCAN": -0.2}, "distance_between_the_minima_u½Å": {"HSE06": 2.9, "DD-r²SCAN": 2.9, "HISS": 2.92, "r²SCAN": 2.17}, "longest_move_of_an_atom_Å": {"HSE06": 0.14, "DD-r²SCAN": 0.11, "HISS": 0.12, "r²SCAN": 0.1}, "part_of_each_relaxation_energy_from_ions_beyond_the_cell_eV": 0.28, "states": [{"charge": 2, "net_spin_μB": 3, "structure_in_HSE06": "One Lu lies on a 7-fold site of Hf, with 7 O at 2.09 to 2.34 Å. One Sr lies on a 7-fold site of Hf, with 8 O at 2.30 to 2.96 Å. Those two atoms are 3.68 Å apart. Of the host's other atoms, these have drawn together: O–O from 2.79 to 1.31 Å. Of the host's other atoms, these have drawn apart: Hf–O from 2.14 to 3.21 Å.", "relaxation_is_a_rough_one_from_an_extended_curve_in": "HSE06, DD-r²SCAN, HISS and r²SCAN", "relaxation_energy_eV": {"HSE06": 1.05, "DD-r²SCAN": 1.16, "HISS": 1.4, "r²SCAN": 0.51}, "phonon_energy_meV": {"HSE06": 32, "DD-r²SCAN": 33, "HISS": 36, "r²SCAN": 24}, "Huang_Rhys_factor": {"HSE06": 27.0, "DD-r²SCAN": 30.0, "HISS": 35.0, "r²SCAN": 13.0}}, {"charge": 1, "net_spin_μB": 2, "structure_in_HSE06": "One Lu lies on a 7-fold site of Hf, with 7 O at 2.13 to 2.27 Å. One Sr lies on a 7-fold site of Hf, with 8 O at 2.30 to 3.00 Å. Those two atoms are 3.60 Å apart. Of the host's other atoms, these have drawn together: O–O from 2.79 to 1.44 Å. Of the host's other atoms, these have drawn apart: Hf–O from 2.14 to 3.11 Å.", "relaxation_energy_eV": {"HSE06": 1.28, "DD-r²SCAN": 1.4, "HISS": 1.51, "r²SCAN": 0.64}, "phonon_energy_meV": {"HSE06": 32, "DD-r²SCAN": 33, "HISS": 34, "r²SCAN": 31}, "Huang_Rhys_factor": {"HSE06": 34.0, "DD-r²SCAN": 37.0, "HISS": 39.0, "r²SCAN": 15.0}}], "electron_capture": {"reaction": "Lu_Hf–Sr_Hf(+2) + e⁻ → Lu_Hf–Sr_Hf(+1)", "centre": "attractive", "energy_released_eV": {"HSE06": 5.32, "DD-r²SCAN": 5.83, "HISS": 5.8, "r²SCAN": 4.79}, "barrier_rests_on_an_extended_curve_in": "HSE06, DD-r²SCAN, HISS and r²SCAN", "barrier_on_the_curves_eV": {"HSE06": "over 2.5", "DD-r²SCAN": "over 2.5", "HISS": "over 2.5", "r²SCAN": "over 2.5"}, "Marcus's_barrier_eV": {"HSE06": "over 2.5", "DD-r²SCAN": "over 2.5", "HISS": "over 2.5", "r²SCAN": "over 2.5"}, "emitted_light_eV": {"HSE06": 4.04, "DD-r²SCAN": 4.43, "HISS": 4.29, "r²SCAN": 4.14}, "its_width_at_0_K_eV": {"DD-r²SCAN": 0.57, "HISS": 0.61, "r²SCAN": 0.41}, "no_cross_section": "No usable electron–phonon coupling was obtained."}, "hole_capture": {"reaction": "Lu_Hf–Sr_Hf(+1) + h⁺ → Lu_Hf–Sr_Hf(+2)", "centre": "repulsive", "energy_released_eV": {"HSE06": 0.4, "DD-r²SCAN": 0.75, "HISS": 0.78, "r²SCAN": -0.2}, "barrier_rests_on_an_extended_curve_in": "DD-r²SCAN, HISS and r²SCAN", "barrier_on_the_curves_eV": {"DD-r²SCAN": 0.04, "HISS": 0.07}, "Marcus's_barrier_eV": {"HSE06": 0.13, "DD-r²SCAN": 0.05, "HISS": 0.08, "r²SCAN": 0.26}, "absorbed_light_that_frees_the_carrier_eV": {"HSE06": 1.68, "DD-r²SCAN": 2.15, "HISS": 2.29, "r²SCAN": 0.44}, "no_cross_section": "No usable electron–phonon coupling was obtained."}, "agreement_between_methods": {"the_level_lies": {"in the gap's lower half": "HSE06, DD-r²SCAN and HISS", "outside the gap": "r²SCAN"}, "the_lower_barrier_on_the_curves_is": {"the hole's": "HSE06, DD-r²SCAN, HISS and r²SCAN"}, "the_electron's_capture_is": {"inverted": "HSE06, DD-r²SCAN, HISS and r²SCAN"}, "the_hole's_capture_is": {"not inverted": "HSE06, DD-r²SCAN, HISS and r²SCAN"}, "range_of_λ_among_the_hybrids_as_percent_of_its_mean": 22}, "atoms_in_HSE06": {"orbital_that_takes_the_carrier": "By Löwdin's projections at x = 0.5 and one k-point, which can make like atoms differ, it has 35% on O7 (mostly p), 33% on O9 (mostly p), 8% on O13 (mostly p) and 6% on O3 (mostly p), and 4% on the half of the atoms that is furthest from the defect.", "bonds_and_near_distances_that_change_most_Å_from_+2_to_+1": ["O7–O11 3.19 → 3.38", "O9–O7 1.307 → 1.442", "O7–Lu1 2.309 → 2.176", "Hf1–O9 2.254 → 2.130", "Hf2–O7 2.255 → 2.141", "O9–Lu1 2.338 → 2.270", "O9–Sr1 2.395 → 2.328"], "columns": "atom | place at x = 0, in Å from the defect's middle | move to x = 1, in Å | moments at x = 0 and 1, in μB | Bader charges likewise", "nearest_atoms": ["Lu1 | 0.14 -1.25 -1.35 | 0.06 0.05 0.02 | 0.02 0.00 | 2.22 2.22", "Sr1 | -0.14 1.25 1.35 | 0.06 0.00 -0.06 | 0.06 0.05 | 1.61 1.61", "O1 | -0.47 -2.62 -2.80 | 0.02 0.01 0.00 | 0.00 0.00 | -1.40 -1.41", "O2 | -0.86 -2.65 -0.06 | 0.00 0.01 0.01 | 0.00 0.00 | -1.40 -1.41", "O3 | 2.11 -2.09 -0.97 | 0.00 -0.11 -0.02 | 0.04 0.00 | -1.35 -1.36", "O4 | -1.37 0.02 -0.35 | -0.03 0.01 -0.01 | 0.01 0.01 | -1.41 -1.41", "O5 | -0.68 0.05 -2.98 | -0.03 0.00 -0.01 | 0.00 0.00 | -1.41 -1.41", "O6 | -0.89 2.74 -0.24 | 0.00 0.02 -0.01 | 0.01 0.01 | -1.39 -1.39", "O7 | 1.50 0.58 -1.03 | 0.02 -0.07 -0.12 | 0.41 0.00 | -0.43 -0.75", "O8 | -1.37 2.80 2.58 | 0.02 0.00 -0.01 | 0.00 0.00 | -1.39 -1.40", "O9 | 1.48 -0.03 0.13 | -0.01 -0.05 0.04 | 0.40 0.00 | -0.46 -0.74", "O10 | -1.80 -0.07 2.46 | 0.03 0.00 -0.01 | 0.01 0.01 | -1.40 -1.40", "O11 | 2.04 2.19 1.67 | 0.02 0.06 0.03 | 0.55 0.52 | -1.01 -1.03", "O12 | 0.84 0.12 3.26 | -0.01 0.04 0.03 | 0.58 0.65 | -0.99 -0.94", "Hf1 | 2.96 -1.55 0.88 | -0.07 0.02 -0.06 | 0.01 0.00 | 2.74 2.75", "O13 | 2.03 3.06 -1.02 | 0.02 0.09 -0.02 | 0.06 0.00 | -1.33 -1.36", "Hf2 | 3.39 1.64 -1.68 | -0.09 -0.04 0.04 | 0.00 0.00 | 2.75 2.77", "O14 | 1.14 -2.01 4.16 | 0.00 0.00 0.01 | 0.31 0.25 | -1.17 -1.22"]}, "curves_in_HSE06": {"columns": "x | Q in u½Å | the cell's energy in eV above its own minimum, of Lu_Hf–Sr_Hf(+2) | of Lu_Hf–Sr_Hf(+1). Brackets mark a point that the curve leaves out, as one charge's electrons are changing their state there or before it, and a dash one that wasn't obtained.", "points": ["-1.46 | -4.23 | 2.586 | –", "-1.09 | -3.17 | 1.414 | –", "-0.74 | -2.13 | 0.616 | –", "-0.38 | -1.11 | 0.159 | (1.267)", "0.00 | 0.00 | 0.000 | (0.999)", "0.25 | 0.72 | 0.061 | 0.592", "0.50 | 1.45 | 0.230 | 0.263", "0.75 | 2.17 | 0.465 | 0.066", "1.00 | 2.90 | (0.623) | 0.000", "1.37 | 3.96 | (0.761) | 0.138", "1.76 | 5.11 | (1.190) | 0.597", "2.17 | 6.30 | (1.956) | 1.396", "2.61 | 7.56 | – | 2.589"]}, "host_crystal": {"primitive_cell_Å": ["5.1136 0.0000 -0.0068", "0.0000 5.1816 0.0000", "-0.8647 0.0000 5.2237"], "supercell_matrix": [[-1, 2, -1], [1, 2, 1], [2, -1, -1]], "nearest_image_Å": 12.4, "means_over_directions_in_r²SCAN": {"optical_permittivity": 4.55, "static_permittivity": 17.6, "mean_longitudinal_optical_phonon_meV": 83}, "masses_of_one_band_and_valley_in_HSE06": {"electron": {"density_of_states": 1.6, "harmonic_mean": 1.3}, "hole": {"density_of_states": 3.1, "harmonic_mean": 2.7}}}, "notes_on_the_results": {"notes_with_values_in_HSE06_unless_they_name_another_method": ["The search for starts, in HSE06 or r²SCAN, met a state a little under its own lowest Lu_Hf–Sr_Hf(+2), at this charge or another, in which the host had rearranged further or another defect had formed. That state wasn't taken as a start.", "Lu_Hf–Sr_Hf(+1) is never the lowest charge (a negative U), by at least 0.21 eV: +2 and 0 are equal at 0.19 eV from the valence band's edge.", "The search for starts, in HSE06 or r²SCAN, met a state well under its own lowest Lu_Hf–Sr_Hf(+1), at this charge or another, in which the host had rearranged further or another defect had formed. That state wasn't taken as a start.", "In HSE06 the carrier changes its orbital on the defect between the minima. The curves keep to one orbital, so barriers beyond that change are less sure.", "In r²SCAN the level lies outside the gap, so one of the two charges would give up its carrier to a band.", "With no defect, this host traps two holes in HSE06 as an O–O bond, and this level is little deeper than that, if at all. "]}, "run_times": ["HSE06 relaxation and search for lower electronic states in our DFT code, 3 runs (144 atoms): 44 to 63 s each on one H100.", "HSE06 in our DFT code: both charges' relaxations, the points of both curves, and the searches for lower electronic states (144 atoms): 336 s on one H100.", "HSE06 relaxation of the perfect supercell, and band edges in the primitive cell, in our DFT code (144 atoms): 19 s on one H200.", "DD-r²SCAN in our DFT code: both charges' relaxations, the points of both curves, and the searches for lower electronic states (144 atoms): 499 s on one H100.", "DD-r²SCAN relaxation of the perfect supercell, and band edges in the primitive cell, in our DFT code (144 atoms): 17 s on one H200.", "HISS in our DFT code: both charges' relaxations, the points of both curves, and the searches for lower electronic states (144 atoms): 485 s on one H100.", "HISS relaxation of the perfect supercell, and band edges in the primitive cell, in our DFT code (144 atoms): 49 s on one H200.", "r²SCAN in our DFT code: both charges' relaxations, the points of both curves, and the searches for lower electronic states (144 atoms): 1,782 s on 32 vCPUs (AMD EPYC 9755).", "r²SCAN relaxation of the perfect supercell, and band edges in the primitive cell, in our DFT code (144 atoms): 20 s on 32 vCPUs (AMD EPYC)."]}